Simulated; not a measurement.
{"formula": "GaBO3", "space_group": "R-3c", "property": "an insulator's quasiparticle gap, as photoemission measures it", "method": {"name": "a repeat of G₀W₀, starting from the crystal as relaxed in r²SCAN", "program": "VASP 6.6.1", "settings": {"start": "r²SCAN"}, "as_run": ["G₀W₀ was repeated only on a coarser k-mesh and with the smaller bases, with no estimate of the repeat's own error. The corrections for finer meshes and for the largest basis are our DFT code's in both results, and are unchecked."], "by_quantity": ["band gap, least direct gap: G₀W₀ from r²SCAN"], "the_first_calculation_in_general": "One step of many-body perturbation theory corrects a starting functional's band edges for screened exchange and correlation. Excitons, phonons and spin–orbit coupling, which usually lower absorption edges, are left out. Started from r²SCAN it averaged 0.1 eV above 24 simple solids' measured gaps, and started from HSE06 0.3, scattering by 0.2. From r²SCAN, shallow filled d levels left gaps too narrow, by 1.4 eV in CuCl and 0.5 in ZnO, probably partly because our basis is incomplete. Our DFT code calculates the quasiparticle levels. Our own scripts extrapolate them in plane waves and k-points, interpolate the corrections onto the crystal's denser bands, and for heavy atoms may estimate spin–orbit coupling from its effect in r²SCAN."}, "notes": ["VASP repeated G₀W₀ from r²SCAN on the ground state's structure, with its own PAW files, on 32 k-points. VASP also repeated the runs that extrapolate the basis, up to a cutoff of 260 eV in the screening, on a coarse mesh. The corrections for finer meshes and higher cutoffs are our DFT code's."], "caution": "Some of these results are doubtful; see the notes after them.", "structure": {"cell": {"a": 4.572, "c": 14.198}, "sites": [["Ga", "6b", 0, 0, 0], ["B", "6a", 0, 0, 0.25], ["O", "18e", 0.301, 0, 0.25]], "relaxed_in": "r²SCAN", "starting_structure": "a measured one from the Crystallography Open Database"}, "values": {"band_gap_by_G₀W₀_from_r²SCAN_in_eV": 7.31, "least_direct_gap_by_G₀W₀_from_r²SCAN_in_eV": 7.31, "excess_of_the_least_direct_gap_over_the_band_gap_by_G₀W₀_from_r²SCAN_in_eV": 0}, "notes_on_the_results": {"notes": ["Band gap by G₀W₀: 7.31 eV with VASP's runs in place of those of our DFT code, against 7.27 from our DFT code alone.", "G₀W₀ was repeated only on a coarser k-mesh and with the smaller bases, with no estimate of the repeat's own error. The corrections for finer meshes and for the largest basis are our DFT code's in both results, and are unchecked."]}, "run_times": {"this_calculation": ["VASP, G₀W₀@r²SCAN quasiparticle energies with their ground state, 4 runs (10 atoms): from 84 s (2×2×2 k-mesh, 240 bands, 100 eV screening cutoff) to 6.4 min (32 k-points, 240 bands, 100 eV screening cutoff) on 16 vCPUs, summing to 15 min."]}}